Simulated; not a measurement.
{"formula": "Zr3PtAl3Si2", "space_group": "P-62m", "property": "electric field gradients and quadrupole couplings", "method": {"name": "r²SCAN", "program": "dft", "known_error": "These runs use the DFT code's usual PAW data, as the ground state did."}, "notes": ["The gradients are for atoms at rest. Vzz is the tensor's principal value of largest size. A coupling is the size of eQVzz/h, for the isotope's tabulated quadrupole moment Q (Stone, IAEA, INDC(NDS)-0833, 2021).", "Spin–orbit coupling is left out, which can move the gradients at and beside Pt. In our tests it moved some heavy elements' by next to nothing, and Bi's in Bi₂Se₃ by over half.", "We haven't compared a gradient at Pt with measurement, so the known error doesn't cover it.", "The gradients are those of the magnetic state, whose order, uneven filling of the orbitals or slight distortion can give a site a gradient or an asymmetry that the structure's symmetry forbids. Where it makes a site's atoms differ, the largest is given. An NQR line leaves out the hyperfine field of that order, which would split it."], "caution": "Some of these results are doubtful; see the notes after them.", "values": {"sites": {"Zr": {"Vzz_1e21_V_per_m2": 1.29, "asymmetry": 0.62, "isotope": "91Zr", "quadrupole_coupling_size_MHz": 5.51, "highest_NQR_line_MHz": 1.55}, "Pt": {"Vzz_1e21_V_per_m2": -3.47, "asymmetry": 0.0, "Vzz_axis": "along c"}, "Al": {"Vzz_1e21_V_per_m2": -1.55, "asymmetry": 0.28, "isotope": "27Al", "quadrupole_coupling_size_MHz": 5.48, "highest_NQR_line_MHz": 1.62}, "Si": {"Vzz_1e21_V_per_m2": -2.55, "asymmetry": 0.0}}}, "structure": {"cell": {"a": 6.743, "c": 3.898}, "sites": [["Zr", "3f", 0.4157, 0, 0], ["Pt", "1a", 0, 0, 0], ["Al", "3g", 0.753, 0, 0.5], ["Si", "2d", "1/3", "2/3", 0.5]], "relaxed_in": "r²SCAN", "starting_structure": "a calculated one from the Alexandria database"}, "ground_state": {"method": "r²SCAN", "program": "dft", "energy_above_hull_meV_per_atom": 87, "magnetic_order": "ferromagnetic"}, "notes_on_the_results": {"notes": ["By Löwdin's projections in the DFT code, Pt's d orbitals hold 8.98 electrons, and dxy + dx²−y² − (dxz + dyz)/2 − dz² is −0.02, with z along the axis of Vzz. These counts move charge from anions to cations, so they compare only between sites with like neighbours, and to about 0.03 electron. A positive imbalance makes Vzz more positive, but uneven p orbitals, which aren't counted, often outweigh it.", "The gradient at Pt is what is left of large parts that cancel.", "At Zr, Al and Si, a coarser mesh of k-points may change the gradient by up to a quarter, or by 0.04 × 10²¹ V/m² where it is small.", "The remaining notes are on the crystal's structure and ground state.", "DFT often gives a metal weak moments that the real one lacks, so this one's may not be real."]}, "run_times": {"this_property": ["r²SCAN single point with electric field gradients (9 atoms, 3,024 k-points, spin-polarised): 79 s on 4 vCPUs (AMD EPYC).", "r²SCAN single point with electric field gradients on a coarser k-mesh as a check (9 atoms, 1,600 k-points, spin-polarised): 1.8 min on 4 vCPUs (Intel Xeon).", "r²SCAN single point (9 atoms, 832 k-points, spin-polarised): 93 s on 4 vCPUs (Intel Xeon).", "Together these used 19 vCPU-minutes."]}}